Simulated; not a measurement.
{"formula": "Ga2TiF6", "space_group": "P-3m1", "property": "Bader charges", "method": {"name": "r²SCAN+U+rVV10 (U = 1.4 eV on Ti), with Bader's analysis of the density", "program": "our DFT code", "known_error": "In our tests on over 100 crystals, our DFT code's and VASP's mean charges of an element differed by 0.01 e in the median, and by about 0.3 e at most, in perchlorates, where our DFT code's match a calculation with all the electrons."}, "notes": ["A Bader charge is not an oxidation state: in a salt it's usually smaller, and in an alloy it also counts how the atoms share the space.", "Our own script averages the atoms' charges, and gives any maximum of the density on a bond between two like atoms of a non-metal or metalloid to those atoms.", "The remaining notes are on the crystal's structure and ground state.", "In our tests on five chlorides and bromides, the gap in r²SCAN with a U was up to 1.5 eV too narrow. We have tested no fluoride, whose gap may be several eV too narrow."], "caution": "The crystal's structure or ground state is in some doubt; see the notes after the results.", "structure": {"cell": {"a": 5.381, "c": 5.969}, "sites": [["Ga", "2d", "1/3", "2/3", 0.4153], ["Ti", "1a", 0, 0, 0], ["F", "6i", 0.1635, 0.8365, 0.1825]], "relaxed_in": "r²SCAN+U+rVV10 (U = 1.4 eV on Ti)", "starting_structure": "a calculated one from the Alexandria database"}, "values": {"mean_charges_e": {"Ga": 0.88, "Ti": 2.59, "F": -0.72}, "mean_basin_volumes_Å3": {"Ga": 23.1, "Ti": 6.5, "F": 15.4}}, "ground_state": {"method": "r²SCAN+U+rVV10", "program": "our DFT code", "energy_above_hull_meV_per_atom": 181, "magnetic_order": "none"}, "notes_on_the_results": {"notes": ["The basins leave out 3% of the cell, where the density is under 0.001 electrons per bohr³.", "The remaining notes are on the crystal's structure and ground state.", "The crystal's relaxation moved far from the starting structure."]}, "run_times": {"this_property": ["Our DFT code, r²SCAN+U+rVV10 single point with Bader charges (9 atoms, 336 k-points): 18 s on 4 vCPUs (AMD EPYC)."]}}